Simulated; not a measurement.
{"formula": "Ta6RhPt", "space_group": "Pm-3", "property": "relaxed structure and formation energy", "method": {"name": "r²SCAN", "program": "our DFT code", "known_error": "On alloys and other crystals with few anions or none in our tests, it missed measured formation enthalpies by 0.05 eV per atom and volumes by 1.5% on average. Its competing phases and elements may have used any of our builds. Put on one zero, their energies agreed within 0.13 meV per atom in nine of ten, but about one magnetic run in fifty ended in another state."}, "notes": ["A learned potential took the relaxation's first steps, and DFT finished it. No distortion of lower symmetry was looked for, except any that an order of spins or orbitals brings, so the crystal may be unstable against one.", "The values with spin–orbit coupling rest on a further run, with no atom moved. All the others leave it out. In our tests on six compounds, our DFT code and VASP differed by 0.01 eV per atom on average in the coupling's effect on the formation energy.", "The hull is built from a list of measured and predicted phases of these elements, in the same method. Most of those were relaxed by a learned potential and then loosely by DFT, which in a few left the potential's cell as it was.", "In our tests the cohesive energies of 22 transition metals missed by 0.4 eV per atom on average, and a compound carries its elements' errors in proportion.", "The states at the Fermi level are averaged over about 0.1 eV.", "The formation energy is relative to bcc Ta, fcc Rh and fcc Pt.", "Our list of phases has no other structure of this formula, so none was compared."], "values": {"formation_energy_eV_per_atom": -0.415, "energy_above_hull_meV_per_atom": 0, "cohesive_energy_eV_per_atom": 7.77, "band_gap_eV": 0.0, "states_at_fermi_level_per_eV_per_atom": 0.73, "unenhanced_sommerfeld_coefficient_mJ_per_K2_per_mol_of_atoms": 1.72, "density_g_per_cm3": 16.82, "volume_Å3_per_atom": 17.08, "magnetic_order": "none", "formation_energy_with_spin_orbit_eV_per_atom": -0.426, "band_gap_with_spin_orbit_eV": 0.0, "states_at_fermi_level_with_spin_orbit_per_eV_per_atom": 0.77, "dimensions_of_bonding": 3, "is_polar": false, "nearest_neighbours_Å": {"Ta–Ta": 2.57, "Ta–Pt": 2.88, "Ta–Rh": 2.88}, "neighbours": {"Ta": "10 Ta (1 at 2.57, 1 at 2.58 and 8 at 3.15 Å), 2 Rh at 2.88 Å and 2 Pt at 2.88 Å", "Rh": "12 Ta at 2.88 Å [icosahedron]", "Pt": "12 Ta at 2.88 Å [icosahedron]"}, "lowest_mixture_of_other_formulas": [{"formula": "Ta3Pt", "space_group": "Pm-3n", "share_of_atoms": 0.5, "formation_energy_eV_per_atom": -0.46, "structure_is_by_analogy": true}, {"formula": "Ta3Rh", "space_group": "Pm-3n", "share_of_atoms": 0.5, "formation_energy_eV_per_atom": -0.364, "structure_is_by_analogy": true}], "energy_above_that_mixture_meV_per_atom": -3}, "structure": {"cell": {"a": 5.15}, "sites": [["Ta", "6f", 0.2493, 0, 0.5], ["Rh", "1a", 0, 0, 0], ["Pt", "1b", 0.5, 0.5, 0.5]], "relaxed_in": "r²SCAN", "before_relaxation": {"source": "a calculated one from the Open Quantum Materials Database", "space_group": "Pm-3", "cell": {"a": 5.174}, "sites": [["Ta", "6f", 0.2496, 0, 0.5], ["Rh", "1a", 0, 0, 0], ["Pt", "1b", 0.5, 0.5, 0.5]]}}, "notes_on_the_results": {"notes": ["The relaxed crystal is itself among the listed phases, one from OQMD.", "No lower state came from starting with parallel or opposed spins."]}, "run_times": {"relaxation_and_ground_state": ["The learned potential PET-MAD, first guess at the structure, which DFT may not use (8 atoms): 13 s on 4 vCPUs (Intel Xeon).", "Our DFT code, r²SCAN single point, 10 runs (8 atoms): from 5 s (250 k-points, light settings) to 16 s (250 k-points, spin-polarised, light settings) on 4 vCPUs (AMD EPYC), summing to 1.7 min.", "Our DFT code, r²SCAN single point (16 atoms, 5×5×5 k-mesh, spin-polarised, light settings): 13 s on 16 vCPUs (AMD EPYC).", "Our DFT code, r²SCAN relaxation (8 atoms, 250 k-points, 5 steps): 14 s on 4 vCPUs (AMD EPYC).", "Our DFT code, r²SCAN single point with band energies (8 atoms, 432 k-points, bands at 100 k-points): 14 s on 4 vCPUs (AMD EPYC).", "Our DFT code, r²SCAN single point with density of states (8 atoms, 128 k-points, 1,024-point k-mesh for the density of states): 12 s on 4 vCPUs (AMD EPYC).", "Our DFT code, r²SCAN+SOC single point with density of states (8 atoms, 128 k-points, 1,024-point k-mesh for the density of states): 14 s on 16 vCPUs (AMD EPYC).", "Together these used 18 vCPU-minutes."]}}